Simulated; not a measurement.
{"step": "CNH* → NH* + C*", "face": "NiAl(100)", "about": "Part of a network of reactions for the thermal atomic layer deposition of NiAl on itself. The slab was cut from the crystal at rev-vdW-DF2's lattice (a = 2.881 Å), and is 8.6 Å thick, with its lowest 57% of atoms held and Al outermost. In rev-vdW-DF2 its surface energy is 26% above that of the lowest face that was tried, (110), at chemical potentials midway between those of the film's equilibria with its two neighbouring solids. In rev-vdW-DF2's tests of this slab with Cl, CO and an adatom, a finer k-mesh than the energies' moved an energy of adsorption by up to 0.02 eV (1.4%), a wider cell (where the site was the same) by 0.007 eV (0.4%), and more held layers by 0.03 eV (1.9%), where the percentages are of those energies' mean size.", "method": "Plane-wave PAW DFT in our DFT code. rev-vdW-DF2 made the structures and vibrations, from starts that learned potentials proposed, and r²SCAN+rVV10, optB88-vdW and RPBE are single points on those structures. optB88-vdW is close kin to rev-vdW-DF2, so their agreement shows little, and RPBE has no dispersion, so it binds large fragments too weakly. A star marks what is adsorbed. Each fragment is alone in its cell on a clean face, where a film that grows is crowded and rough. Energies are electronic, with no zero-point energy unless they say so. The slab is Al48Ni36, with its lowest 48 atoms held, in a cell of 1.00 nm² by 25 Å, with a dipole correction. Its k-mesh is 2×2 shifted for structures and 3×3 shifted for energies, which are extrapolated from a Gaussian smearing of 0.2 eV. Each energy had a search for lower electronic states. rev-vdW-DF2's also tested for a magnet, and the other methods have spin only where it found one. Wavenumbers are with the slab held still, so by the reduced mass the stretch of a bond to one of its atoms is too low, by up to about half where that atom is much the lighter. Reactants and products are each at their lowest found, and apart, from runs that aren't among those timed here. Atoms count as bonded within 1.22 times the sum of their covalent radii plus 0.1 Å, and hollows of different stacking aren't told apart.", "search": "The learned potential PET-MAD began 18 scans and 40 guesses with the bonds half made, and refined the lowest, which it also tried at 24 other places. Another learned potential climbed from 32 copies of the lowest tops. DFT tried 1 of the lowest paths, and a lower one may exist. Moves between sites and conformers are taken to be faster than the step. One calculator jumped between all these structures, which is the likely cause of any warning on its trajectory's energy.", "known_errors": ["Against 15 barriers of small molecules on Ru, Rh, Ir and NiAl, derived from measurements (three are those of functionals that match molecular beams, one of them RPBE), the mean absolute error was 0.41 eV (46% of the mean size) in rev-vdW-DF2, 0.50 (55%) in r²SCAN+rVV10, 0.35 (39%) in optB88-vdW and 0.16 (18%) in RPBE. On average rev-vdW-DF2 put the 7 from the gas 0.56 eV (77%) too low, the 5 splittings on the surface 0.29 eV (31%) too low and the 3 recombinations 0.28 eV (22%) too high. In rev-vdW-DF2, 29 differences between them of over 0.2 eV (0.87 on average) were 58% off, and 86% had the right sign. So rev-vdW-DF2 missed our pass mark (0.2 eV and 25%, with differences under 50% off and 85% right in sign). RPBE met it. Trends between faces are barely tested. No measured case had a halogen, a precursor or a large ligand, or was on Mo or a silicide.", "A random 162 steps were searched again on PET-MAD alone, about three times as hard and from another seed. In rev-vdW-DF2 its top was over 0.1 eV lower (about 14% of a typical barrier) in 24, and that much higher in 11. Only 10 of the lower ones were converged saddles that lead to the products, and those were at most 0.5 eV lower.", "As a test of the program alone, VASP made r²SCAN+rVV10 single points on the same structures for 1099 steps of smaller fragments without spin. Its barriers differed from our DFT code's by a mean 0.004 eV (0.6% of their mean size), and by at most 0.03."], "outcome": "The top is a saddle that was converged on DFT's forces, with a negative curvature along its mode. DFT relaxations from its two sides gave the structures before and after it. Those could stop at 0.05 eV/Å, so either may be a shelf and no true minimum.", "top_above_the_reactants_eV": {"rev-vdW-DF2": 1.05, "r²SCAN+rVV10": 1.15, "optB88-vdW": 0.98, "RPBE": 1.03, "range": "0.17 eV, 16% of their mean size (0.17 eV without RPBE)"}, "reaction_energy_eV": {"rev-vdW-DF2": -0.77, "r²SCAN+rVV10": -0.81, "optB88-vdW": -0.92, "RPBE": -0.81, "range": "0.15 eV, 18% of their mean size (0.15 eV without RPBE)", "signs": "agree"}, "rates": {"about": "By transition-state theory, at kT/h over the highest in free energy of the top and the two sides, with no tunnelling, diffusion or count of equivalent paths. Where two fragments meet, a constant is per site, and is to be multiplied by both coverages. The adsorbate's atoms vibrate harmonically on a rigid slab, with imaginary modes and those under 50 cm⁻¹ raised to that, which understates the entropy of what is loosely bound.", "°C": [200, 300, 400], "forward": {"rev-vdW-DF2_zero_point_change_to_the_top_eV": -0.08, "rev-vdW-DF2_prefactor_over_the_top_at_300_°C_per_s": "1.0e+13", "log10_rate_constant_per_s": {"rev-vdW-DF2": [2.6, 4.4, 5.8], "r²SCAN+rVV10": [1.5, 3.6, 5.0], "optB88-vdW": [3.3, 5.1, 6.3], "RPBE": [2.7, 4.6, 5.9], "range": [1.8, 1.5, 1.3], "range_without_RPBE": [1.8, 1.5, 1.3]}}, "backward": {"rev-vdW-DF2_zero_point_change_to_the_top_eV": -0.03, "rev-vdW-DF2_prefactor_over_the_top_at_300_°C_per_s": "7.6e+12", "log10_rate_constant_per_s": {"rev-vdW-DF2": [-6.2, -2.9, -0.5], "r²SCAN+rVV10": [-7.7, -4.1, -1.6], "optB88-vdW": [-7.0, -3.5, -1.1], "RPBE": [-6.5, -3.1, -0.7], "range": [1.5, 1.2, 1.1], "range_without_RPBE": [1.5, 1.2, 1.1]}}}, "in_rev-vdW-DF2": {"apart": {"CNH*": "C to 4 Al and 1 Ni; N to 2 Al", "C*": "C to 4 Al and 1 Ni", "NH*": "N to 3 Al"}, "along_the_path": {"before": {"eV_against_the_top_on_the_structures_mesh": -1.06, "parting_C1–N2_Å": 1.49, "bonded": "C to 4 Al and 1 Ni; N to 2 Al"}, "top": {"eV_against_the_top_on_the_structures_mesh": 0.0, "parting_C1–N2_Å": 2.26, "bonded": "C to 4 Al and 1 Ni; N to 2 Al"}, "after": {"eV_against_the_top_on_the_structures_mesh": -1.76, "parting_C1–N2_Å": 4.23, "bonded": "C to 4 Al and 1 Ni; N to 2 Al"}}, "at_the_top": {"bonds_to_the_slab_Å": {"C1–Al(s)": [1.95, 1.95, 2.22, 2.22], "C1–Ni(s)": [2.02], "N2–Al(s)": [1.89, 1.89]}, "own_bonds_Å": {"N2–H3": 1.02}, "bader_charge_e": -3.36, "bader_charges_e": {"C1": -2.12, "N2": -1.61, "H3": 0.37}, "work_function_eV": {"clean": 4.22, "with_it": 4.08}, "d_band_centre_of_the_bonded_atoms_when_clean_eV": -1.98, "largest_move_of_a_slab_atom_Å": 0.19, "wavenumbers_cm-1": "235i 353 424 431 460 567 632 803 3410", "structure_Å": "C1 0.00 0.00 0.43; N2 1.14 1.70 1.38; H3 1.01 1.52 2.38; Ni(s) 0.19 0.28 -1.56; Al(s) -0.17 2.19 0.10; Al(s) 2.08 0.68 0.10; Al(s) -1.91 -0.09 0.04; Al(s) 0.65 -1.79 0.04"}}, "run_times": ["a search for a fragment's poses with the learned potential PET-MAD (87 atoms): 218 s on 16 vCPUs (Intel Xeon).", "a search for a step's saddles with the learned potential PET-MAD (87 atoms): 1,420 s on 16 vCPUs (Intel Xeon).", "rev-vdW-DF2 search for a saddle and its ends in our DFT code, with the learned potential PET-MAD choosing the steps (87 atoms): 681 s on 16 vCPUs (Intel Xeon).", "rev-vdW-DF2 relaxation of a slab in our DFT code (84 atoms): 53 s on 16 vCPUs (Intel Xeon).", "rev-vdW-DF2 single point on a slab in our DFT code, with a search for lower electronic states, 3 runs (84 to 87 atoms): 25 to 535 s each on 16 vCPUs (AMD EPYC, Intel Xeon).", "r²SCAN+rVV10 single point on a slab in our DFT code, with a search for lower electronic states, 2 runs (84 to 87 atoms): 123 to 214 s each on 16 vCPUs (AMD EPYC, Intel Xeon).", "optB88-vdW single point on a slab in our DFT code, with a search for lower electronic states, 2 runs (84 to 87 atoms): 37 to 58 s each on 16 vCPUs (AMD EPYC).", "RPBE single point on a slab in our DFT code, with a search for lower electronic states, 2 runs (84 to 87 atoms): 58 to 93 s each on 16 vCPUs (Intel Xeon).", "searches for saddles and their ends with a learned potential, and not DFT (87 atoms): 36 s on one shared H100.", "rev-vdW-DF2 force constants of an adsorbate by finite differences in our DFT code (87 atoms): 196 s on 16 vCPUs (AMD EPYC)."]}